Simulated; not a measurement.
{"formula": "C13H9IN2O2", "space_group": "P-1", "property": "relaxed structure and formation energy", "method": {"name": "r²SCAN+rVV10", "program": "dft", "known_error": "On molecular and organic crystals with hydrogen in our tests, none with a Hubbard U, it put 14 formation energies 0.1 eV per atom below their measured enthalpies, and made volumes 5% too small, on average. Its competing phases and elements may have used any of our builds. Put on one zero, their energies agreed within 0.13 meV per atom in nine of ten, but about one magnetic run in fifty ended in another state."}, "notes": ["The values with spin–orbit coupling rest on a further run, with no atom moved. All the others leave it out.", "The hull is built from a list of measured and predicted phases of these elements, in the same method. Most of those were relaxed by a learned potential and then loosely by DFT, which in a few left the potential's cell as it was.", "The formation energy leaves out zero-point energy, which matters with so much hydrogen.", "The cohesive energy is relative to free atoms, and not to free molecules.", "An organic compound can lie far above the hull and still keep, since its bonds change only over high barriers.", "The groups are judged by their atoms' distances, and leave out bonds to metals.", "A label such as C1 counts that element's sites, in the structure's order.", "The formation energy is relative to graphite, H₂ molecules, O₂ molecules, N₂ molecules and solid I₂.", "Our list of phases has no other structure of this formula, so none was compared.", "In a crystal of molecules, the gap in r²SCAN+rVV10 was typically 35 to 45% narrower than by G₀W₀ in our tests."], "values": {"formation_energy_eV_per_atom": 0.025, "energy_above_hull_meV_per_atom": 405, "cohesive_energy_eV_per_atom": 5.09, "band_gap_eV": 2.01, "gap_is_direct": false, "least_direct_gap_eV": 2.03, "density_g_per_cm3": 1.96, "volume_Å3_per_atom": 11.02, "magnetic_order": "none", "formation_energy_with_spin_orbit_eV_per_atom": 0.026, "band_gap_with_spin_orbit_eV": 1.96, "least_direct_gap_with_spin_orbit_eV": 1.96, "covalent_groups_of_non_metals_per_formula_unit": {"C13H9IN2O2": 1}, "dimensions_of_bonding": 0, "is_polar": false, "nearest_neighbours_Å": {"C–H": 1.08, "O–N": 1.23, "C–N": 1.28, "C–C": 1.38, "C–I": 2.11}, "neighbours": {"C1, C5, C6, C7, C9, C10, C11 and C13": "1 H at 1.08 Å and 2 C at 1.38 to 1.40 Å (C–C–C 118 to 121°)", "C2": "3 C (2 at 1.40 and 1 at 1.45 Å)", "C3": "2 C at 1.39 and 1.40 Å (121° apart) and 1 I at 2.11 Å", "C4": "1 H at 1.10 Å, 1 N at 1.28 Å and 1 C at 1.45 Å (N–C–C 123°)", "C8 and C12": "1 N at 1.40 to 1.46 Å and 2 C at 1.39 to 1.40 Å", "H1, H2, H3, H4, H5, H6, H7, H8 and H9": "1 C at 1.08 to 1.10 Å", "O1 and O2": "1 N at 1.23 Å", "N1": "2 C at 1.28 and 1.40 Å (118° apart)", "N2": "2 O at 1.23 Å (124° apart) and 1 C at 1.46 Å", "I": "1 C at 2.11 Å"}, "lowest_mixture_of_other_formulas": [{"formula": "C", "share_of_atoms": 0.463}, {"formula": "(NH4)2CO3·H2O", "space_group": "Pnma", "share_of_atoms": 0.315, "formation_energy_eV_per_atom": -0.855, "structure_is_from": "OQMD"}, {"formula": "NH4I", "space_group": "P4/nmm", "share_of_atoms": 0.222, "formation_energy_eV_per_atom": -0.499, "structure_is_from": "the Materials Project"}], "energy_above_that_mixture_meV_per_atom": 405}, "structure": {"cell": {"a": 7.683, "b": 8.323, "c": 11.224, "alpha": 82.14, "beta": 70.78, "gamma": 61.46}, "sites": [["C", "2i", 0.0533, 0.3838, 0.2872], ["C", "2i", 0.0806, 0.2396, 0.5249], ["C", "2i", 0.0901, 0.7241, 0.5143], ["C", "2i", 0.1004, 0.1612, 0.6464], ["C", "2i", 0.1037, 0.653, 0.632], ["C", "2i", 0.2235, 0.3502, 0.3242], ["C", "2i", 0.2367, 0.2785, 0.4414], ["C", "2i", 0.241, 0.0728, 0.81], ["C", "2i", 0.2491, 0.9005, 0.83], ["C", "2i", 0.2513, 0.1572, 0.9057], ["C", "2i", 0.2642, 0.0724, 0.0201], ["C", "2i", 0.2654, 0.8184, 0.9447], ["C", "2i", 0.2734, 0.9005, 0.0409], ["H", "2i", -0.0037, 0.1018, 0.6958], ["H", "2i", 0.0404, 0.442, 0.1963], ["H", "2i", 0.2387, 0.6206, 0.6599], ["H", "2i", 0.2459, 0.8305, 0.7569], ["H", "2i", 0.2482, 0.2899, 0.8894], ["H", "2i", 0.2718, 0.139, 0.0934], ["H", "2i", 0.2914, 0.8292, 0.1276], ["H", "2i", 0.3434, 0.3827, 0.2621], ["H", "2i", 0.3683, 0.2504, 0.4719], ["O", "2i", 0.2711, 0.5723, 0.0696], ["O", "2i", 0.2806, 0.5617, 0.8758], ["N", "2i", 0.2283, 0.1618, 0.6961], ["N", "2i", 0.2735, 0.6383, 0.9647], ["I", "2i", 0.3465, 0.761, 0.3976]], "relaxed_in": "r²SCAN+rVV10", "before_relaxation": {"source": "a measured one from the Crystallography Open Database", "space_group": "P-1", "cell": {"a": 7.74, "b": 8.33, "c": 11.332, "alpha": 82.26, "beta": 71.56, "gamma": 62.75}, "sites": [["C", "2i", 0.0492, 0.3842, 0.2908], ["C", "2i", 0.0803, 0.237, 0.5246], ["C", "2i", 0.0914, 0.7232, 0.5131], ["C", "2i", 0.1006, 0.1579, 0.646], ["C", "2i", 0.106, 0.6493, 0.6292], ["C", "2i", 0.2211, 0.3454, 0.3262], ["C", "2i", 0.2343, 0.2734, 0.4421], ["C", "2i", 0.2422, 0.0695, 0.8077], ["C", "2i", 0.2499, 0.8982, 0.829], ["C", "2i", 0.2519, 0.156, 0.9008], ["C", "2i", 0.2635, 0.0749, 0.0149], ["C", "2i", 0.2636, 0.8204, 0.9437], ["C", "2i", 0.2705, 0.9048, 0.0378], ["H", "2i", 0.0131, 0.1058, 0.6918], ["H", "2i", 0.0393, 0.4339, 0.2113], ["H", "2i", 0.2233, 0.622, 0.6534], ["H", "2i", 0.2458, 0.836, 0.7662], ["H", "2i", 0.2505, 0.2715, 0.886], ["H", "2i", 0.2666, 0.1367, 0.0782], ["H", "2i", 0.2798, 0.8481, 0.1156], ["H", "2i", 0.3285, 0.3684, 0.2711], ["H", "2i", 0.3513, 0.2482, 0.4659], ["O", "2i", 0.271, 0.5752, 0.0691], ["O", "2i", 0.278, 0.562, 0.8785], ["N", "2i", 0.231, 0.1564, 0.6922], ["N", "2i", 0.2716, 0.64, 0.9652], ["I", "2i", 0.3428, 0.761, 0.3979]]}}, "measured": ["Measured at 120 K: a = 7.740 Å, b = 8.330 Å, c = 11.332 Å, α = 82.26°, β = 71.56° and γ = 62.75° (Wardell et al., Acta Crystallographica C, 2002; COD 2012818). The relaxed volume is 3.4% smaller. In the measured cell, the relaxed fractional coordinates put every atom but H within 0.07 Å of its measured place, and every H within 0.21 Å. A measured place of H is often rough, above all where it was found with X-rays, which hardly see H and put it too near the atom that it is bonded to."], "notes_on_the_results": {"notes": ["DFT reaches this structure both by itself and after a learned potential has taken the relaxation's first steps. No distortion of lower symmetry was looked for, except any that an order of spins or orbitals brings, so the crystal may be unstable against one.", "The strongest bonds, judged by their lengths, form separate C₁₃H₉O₂N₂I groups, and the shortest contact between those is H–H at 2.21 Å. Between atoms other than H it is O–N at 2.98 Å.", "No moments survive from a start with parallel spins.", "The band gap is indirect, from a point near k = (0.22, 0.02, 0.08) to a point near k = (0.6, 0.18, 0.34). The least direct gap lies at the zone-boundary point k = (0.5, 0, 0). Here k is in the reciprocal axes of the conventional cell."]}, "run_times": {"relaxation_and_ground_state": ["The learned potential PET-MAD, first guess at the structure, which DFT may not use (54 atoms): 33 s on 4 vCPUs (AMD EPYC).", "r²SCAN+rVV10 single point, 3 runs (54 atoms): from 7 s (12 k-points) to 17 s (18 k-points, spin-polarised) on 16 vCPUs (AMD EPYC), summing to 37 s.", "r²SCAN+rVV10 relaxation, 4 runs (54 atoms): from 13 s (18 k-points, 2 steps) to 39 s (18 k-points, 14 steps) on 16 vCPUs (AMD EPYC), summing to 96 s.", "r²SCAN+rVV10 single point with band energies, 2 runs (54 atoms, 18 k-points): 15 s (bands at 53 k-points) and 27 s (bands at 93 k-points) on 16 vCPUs (AMD EPYC).", "r²SCAN+rVV10+SOC single point with band energies (54 atoms, 12 k-points, bands at 15 k-points): 22 s on 16 vCPUs (AMD EPYC).", "Together these used 55 vCPU-minutes."]}}